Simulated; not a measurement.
{"formula": "BiCdO2Cl", "space_group": "P2_1/m", "property": "relaxed structure and ground state", "method": {"name": "PBE", "program": "VASP 6.6.1", "in_general": "The crystal is relaxed with density functional theory in VASP, a plane-wave PAW code, using PBE, a GGA functional, with spin. DFT starts from a learned potential's guess (PET-MAD or PET-OMat) where that lies near the starting structure, and from the starting structure too where the guess goes far. A few collinear magnetic orders are tried wherever a moment survives, and the relaxation keeps the starting symmetry unless such an order lowers it. All this is at 0 K, for perfectly ordered crystals, without zero-point energy, spin–orbit coupling, a Hubbard U or long-range dispersion forces. VASP gives the energies, forces and stresses, and our own optimiser moves the atoms and the cell, with the stress corrected for the finite cutoff.", "caveats": ["Spin–orbit coupling, which is left out, may narrow this gap. In our tests on 266 insulators with bismuth, pooled over methods from PBE and r²SCAN to hybrids and G₀W₀, it took 0.45 eV off the gap in the median, and up to 1.7."]}, "structure": {"cell": {"a": 6.446, "b": 4.261, "c": 7.642, "beta": 94.34}, "sites": [["Bi", "2e", 0.1853, 0.25, 0.3922], ["Cd", "2e", 0.137, 0.25, 0.882], ["O", "2e", 0.9521, 0.25, 0.5952], ["O", "2e", 1.0018, 0.25, 0.1459], ["Cl", "2e", 0.4987, 0.25, 0.7798]], "relaxed_in": "PBE", "starting_structure": "a measured one from the Crystallography Open Database", "before_relaxation": {"space_group": "P2_1/m", "cell": {"a": 6.059, "b": 4.14, "c": 7.588, "beta": 101.53}, "sites": [["Bi", "2e", 0.1899, 0.25, 0.4046], ["Cd", "2e", 0.1637, 0.25, 0.9092], ["O", "2e", 0.945, 0.25, 0.6], ["O", "2e", 0.987, 0.25, 0.136], ["Cl", "2e", 0.536, 0.25, 0.8182]]}}, "values": {"volume_Å3_per_atom": 20.93, "density_g_per_cm3": 6.17, "formation_energy_eV_per_atom": -1.204, "band_gap_eV": 2.83, "least_direct_gap_eV": 3.07, "magnetic_order": "none"}, "measured": ["Measured at 293 K: a = 6.059 Å, b = 4.140 Å, c = 7.588 Å and β = 101.53° (Kirik et al., Acta Crystallographica C, 2001; COD 2012362). The relaxed volume is 12.2% larger. In the measured cell, the relaxed fractional coordinates put every atom within 0.34 Å of its measured place."], "notes_on_the_results": {"notes": ["Relaxed BiCdO₂Cl: space group P2_1/m, 10 atoms in the primitive cell, 20.93 Å³ per atom, 6.17 g/cm³", "Neighbours: Bi has 4 O (1 at 2.15, 1 at 2.24 and 2 at 2.31 Å) and 2 Cl at 3.29 Å [1 more Cl at 3.46 Å]. Cd has 4 O (1 at 2.26, 2 at 2.31 and 1 at 2.41 Å) and 1 Cl at 2.51 Å [distorted CdO₄Cl square pyramid]. O1 has 3 Bi (1 at 2.24 and 2 at 2.31 Å) and 1 Cd at 2.41 Å. O2 has 1 Bi at 2.15 Å and 3 Cd (1 at 2.26 and 2 at 2.31 Å). Cl has 1 Cd at 2.51 Å and 2 Bi at 3.29 Å. The shortest Cd–Cd distance is 3.38 Å, Bi–Cd 3.55 Å and Bi–Bi 3.68 Å.", "The strongest bonds, judged by their lengths, form layers, and the shortest contact between those is Bi–Cl at 3.29 Å.", "Formation energy: −1.204 eV per atom, from rhombohedral Bi (space group R-3m), hcp Cd (space group P6_3/mmc), O₂ molecules and Cl₂ molecules.", "Magnetism: no moments survive from a start with parallel spins.", "Band gap (PBE): 2.83 eV, indirect, from the zone-boundary point k = (0.5, 0, −0.5) to the zone-boundary point k = (0, 0, 0.5). The least direct gap is 3.07 eV, at the zone-boundary point k = (0.5, 0, 0). Spin–orbit coupling, which is left out, may narrow this gap. In our tests on 266 insulators with bismuth, pooled over methods from PBE and r²SCAN to hybrids and G₀W₀, it took 0.45 eV off the gap in the median, and up to 1.7. Here k is in the reciprocal axes of the conventional cell."]}, "run_times": {"this_calculation": ["VASP, PBE single point (10 atoms, 32 k-points, spin-polarised, light settings): 51 s on 16 vCPUs (AMD EPYC).", "The learned potential PET-OMat, finite-difference Hessian to precondition DFT's relaxation, 3 runs (10 atoms): 9 to 12 s each on 4 vCPUs (Intel Xeon), summing to 32 s.", "VASP, PBE relaxation, 3 runs (10 atoms): from 87 s (24 k-points, 3 steps) to 4.1 min (32 k-points, 8 steps) on 16 vCPUs, summing to 8.6 min.", "VASP, PBE single point with band energies (10 atoms, 48 k-points, bands at 160 k-points): 2.0 min on 16 vCPUs (AMD EPYC).", "Together these used 3.1 vCPU-hours."]}}